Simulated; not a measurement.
{"molecule": "CrO2(OEt)2", "what": "The cross section and rate for the ionisation of diethoxodioxochromium by electrons, with its polarisability, in the gas", "formula": "C4H10CrO4", "ligands": {"OEt": "ethoxo"}, "about": "Each species is calculated as one molecule in vacuum, in its lowest form found. Molecules are chosen to fill series, and some have never been made.", "series": ["The ions of CrO2X2, in the gas"], "method": {"structure": "The lowest form found of the neutral, a singlet, from starts that the learned potential OrbMol-v2 proposed. It was relaxed in ωB97X-D3(BJ), in PySCF.", "cross_section": "The binary-encounter-Bethe (BEB) model of Kim and Rudd (Phys. Rev. A 50, 3954), a formula with no fitted constant, on the binding and kinetic energies of Hartree–Fock orbitals from PySCF 2.15.1. Those are in def2-TZVP. The level with the largest share (96%) of the orbital that ωB97X-D3(BJ)'s ion lacks is moved to ωB97M-V's vertical ionisation energy, as is any that lies above that, and the others keep Hartree–Fock's energies, which are often too deep. The rates depend strongly on those levels, so they're rougher than the peak. It's the total over all the ions that a collision gives, but leaves out excitation followed by autoionisation. Orbitals of like energies are listed together. Atoms beyond Ne have that basis uncontracted, and SBKJC core potentials, after Huo and Kim (Chem. Phys. Lett. 319, 576). Ionisation from those cores is left out.", "on_G₀W₀'s_levels": "The same sum, on ωB97X-D3(BJ)'s orbitals in that basis, with their binding energies from PySCF's G₀W₀ (density-fitted, by analytic continuation), and with no level moved. Each estimates a band of the photoelectron spectrum, without spin–orbit coupling, though beyond about 20 eV a real band often breaks up into satellites. Levels that DFT puts deeper than 40 eV only keep DFT's energies, and are marked so. A level's make-up is Löwdin's, in the free atoms' orbitals.", "dipole_and_polarisability": "ωB97M-V without its VV10 term, in PySCF, with all electrons in x2c-TZVPPall and diffuse functions. The polarisability is the electronic part alone, from the dipole in small static fields."}, "checks_against_measurements": ["On 1 measured peak cross section of a transition metal's compound, BEB on Hartree–Fock's levels is off by 0.30 Å² (2.0%), but that is too few to judge. BEB on G₀W₀'s levels is off by 9.7%.", "The rates, and the cross sections away from the peak, aren't checked.", "On 23 measured first photoelectron bands of transition metals' compounds (mostly closed shells), G₀W₀ is off by a mean of 0.25 eV (2.6%) and at most 0.7 eV, which passes the limit of 5% that was set beforehand. Their deeper levels aren't checked.", "On 16 measured polarisabilities (of hydrides, halides, three metallocenes and OsO4), ωB97M-V is off by a mean of 0.31 Å³ (3.6%), which passes the limit of 6% that was set beforehand, as do its trends. It had no case like this one, so this counts as unchecked."], "doubts": ["Some of these results are doubtful; see the notes after them."], "vertical_ionisation_energy_eV": {"ωB97M-V": 10.36, "PBE0-D3(BJ)": 10.09, "r²SCAN-D4": 9.89, "B2GP-PLYP-D3(BJ)": 13.33}, "Hartree–Fock_orbitals_[binding_eV,kinetic_eV,electrons]": [[12.3, 58.0, 2, "moved to the ionisation energy"], [12.9, 50.2, 4], [13.2, 49.5, 2], [13.6, 63.9, 2], [14.6, 35.2, 2], [14.7, 47.0, 4], [14.8, 43.6, 2], [15.0, 48.5, 2], [15.4, 57.0, 2], [15.8, 51.0, 2], [16.9, 52.1, 2], [17.0, 68.6, 2], [17.1, 57.5, 2], [17.7, 68.6, 2], [18.2, 47.2, 2], [18.2, 56.1, 2], [18.7, 46.9, 4], [23.3, 41.2, 4], [27.9, 40.5, 4], [35.0, 86.7, 4], [37.0, 72.0, 4], [68.7, 85.1, 6], [104.2, 46.9, 2], [306.6, 436.0, 8], [560.9, 794.6, 8]], "BEB_cross_section_Å²": {"12 eV": 0.136, "15 eV": 0.823, "20 eV": 3.94, "30 eV": 9.69, "50 eV": 15.4, "70 eV": 17.3, "100 eV": 17.7, "200 eV": 15.1, "500 eV": 9.41, "1000 eV": 5.85}, "its_peak": {"eV": 92, "Å²": 17.8}, "BEB_rate_coefficient_for_Maxwellian_electrons_m³_per_s": {"kT = 2 eV": {"value": 1.4e-16, "with_the_methods'_highest_and_lowest_ionisation_energies": [8.3e-17, 1.7e-16]}, "kT = 3 eV": {"value": 1.6e-15, "with_the_methods'_highest_and_lowest_ionisation_energies": [1.2e-15, 1.7e-15]}, "kT = 5 eV": {"value": 1.4e-14, "with_the_methods'_highest_and_lowest_ionisation_energies": [1.2e-14, 1.5e-14]}, "kT = 10 eV": {"value": 9.3e-14, "with_the_methods'_highest_and_lowest_ionisation_energies": [8.6e-14, 9.5e-14]}}, "on_G₀W₀'s_levels": {"G₀W₀_levels_[binding_eV,kinetic_eV,electrons,make-up]": [[10.6, 62.3, 2, "77% O 2p"], [11.3, 59.6, 4, "70% O 2p"], [11.6, 60.8, 2, "81% O 2p"], [11.7, 54.6, 2, "61% O 2p"], [13.3, 53.3, 6, "44% O 2p, 27% C 2p"], [13.6, 37.8, 2, "44% C 2p, 32% H 1s"], [13.8, 43.6, 2, "47% C 2p, 25% H 1s"], [14.0, 52.3, 2, "33% C 2p, 26% O 2p"], [14.1, 55.5, 2, "37% O 2p, 31% C 2p"], [14.4, 85.1, 2, "49% O 2p, 25% Cr 3d"], [14.7, 60.8, 2, "47% O 2p, 24% C 2p"], [15.0, 69.0, 2, "47% O 2p, 29% Cr 3d"], [15.1, 50.7, 2, "41% C 2p, 33% O 2p"], [16.3, 47.3, 2, "35% C 2p, 33% O 2p"], [16.3, 52.5, 2, "39% O 2p, 33% C 2p"], [16.7, 38.4, 2, "48% C 2p, 23% O 2p"], [16.8, 42.5, 2, "42% C 2p, 29% O 2p"], [20.7, 42.9, 4, "31% C 2s, 29% H 1s"], [24.4, 42.2, 4, "51% C 2s, 26% H 1s"], [28.6, 88.3, 4, "84% O 2s"], [30.9, 72.0, 4, "66% O 2s"], [57.6, 83.5, 6, "97% Cr 3p", "DFT's"], [87.6, 45.9, 2, "96% Cr 3s", "DFT's"], [280.6, 435.5, 8, "99% C 1s", "DFT's"], [524.0, 793.8, 8, "100% O 1s", "DFT's"]], "BEB_cross_section_Å²": {"12 eV": 0.237, "15 eV": 1.77, "20 eV": 6.02, "30 eV": 12.6, "50 eV": 18.9, "70 eV": 20.8, "100 eV": 21.0, "200 eV": 17.6, "500 eV": 10.9, "1000 eV": 6.72}, "its_peak": {"eV": 87, "Å²": 21.1}, "BEB_rate_coefficient_for_Maxwellian_electrons_m³_per_s": {"kT = 2 eV": 2.6e-16, "kT = 3 eV": 2.7e-15, "kT = 5 eV": 2.1e-14, "kT = 10 eV": 1.2e-13}, "agreement": "Its first level, at 10.60 eV, is 2% above ωB97M-V's vertical ionisation energy. Its peak is 19% above that on Hartree–Fock's levels, and its rate at kT = 3 eV is 65% above theirs."}, "in_ωB97M-V": {"dipole_moment_D": 3.32, "mean_polarisability_Å³": 14.8}, "atoms_in_ωB97X-D3(BJ)_Å": "Cr 0.000 0.000 0.000; O -0.758 1.134 0.729; O -0.270 0.005 -1.523; C 1.011 -3.180 -0.264; C -0.430 -2.738 -0.074; O -0.520 -1.514 0.661; H 1.517 -3.285 0.708; H 1.039 -4.153 -0.779; H 1.573 -2.453 -0.871; H -0.998 -3.483 0.508; H -0.934 -2.602 -1.046; C 2.015 -0.186 2.646; C 2.233 0.745 1.466; O 1.701 0.206 0.252; H 2.491 0.233 3.547; H 2.454 -1.176 2.448; H 0.942 -0.318 2.856; H 3.309 0.902 1.281; H 1.766 1.728 1.646", "notes_on_the_results": {"doubts": ["The double hybrid lies 2.96 eV outside the other functionals' range for the vertical ionisation energy. Either side may be wrong, as where one determinant describes a species badly.", "In the reference determinant of B2GP-PLYP-D3(BJ), CrO2(OEt)2⁺ at the neutral's structure is a mixture of spins (⟨S²⟩ is 2.07, against 0.75 for a pure doublet), which makes B2GP-PLYP-D3(BJ) less sure."]}, "run_times": ["ωB97X-D3(BJ) relaxations of a neutral species, with its vibrations, and its single points in four functionals and with spin–orbit coupling, and its ions at that structure, its Hartree–Fock orbitals and its dipole in small fields, in PySCF (19 atoms): 1,853 s on 8 vCPUs (AMD EPYC).", "ωB97X-D3(BJ) single points of a neutral and its cation, with the neutral's Hartree–Fock orbitals and G0W0 levels, in PySCF (19 atoms): 275 s on 8 vCPUs (AMD EPYC)."]}